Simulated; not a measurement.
{"formula": "Sc3ZrSb4", "space_group": "Cmmm", "property": "electric field gradients and quadrupole couplings", "method": {"name": "r²SCAN+rVV10", "program": "dft", "known_error": "In our tests on 74 crystals, 83 quadrupole couplings of various elements lay typically 10% from the measured ones, and within 25% four times in five, though small ones can be far off."}, "notes": ["The gradients are for atoms at rest. Vzz is the tensor's principal value of largest size. A coupling is the size of eQVzz/h, for the isotope's tabulated quadrupole moment Q (Stone, IAEA, INDC(NDS)-0833, 2021). A site's number counts its element's sites in the structure's order.", "Spin–orbit coupling is left out, which can move the gradients at and beside Sb. In our tests it moved some heavy elements' by next to nothing, and Bi's in Bi₂Se₃ by over half."], "caution": "Some of these results are doubtful; see the notes after them.", "values": {"sites": {"Sc1": {"Vzz_1e21_V_per_m2": 0.32, "asymmetry": 0.22, "isotope": "45Sc", "quadrupole_coupling_size_MHz": 1.68, "highest_NQR_line_MHz": 0.358}, "Sc2": {"Vzz_1e21_V_per_m2": 0.36, "asymmetry": 0.71, "isotope": "45Sc", "quadrupole_coupling_size_MHz": 1.9, "highest_NQR_line_MHz": 0.384}, "Zr": {"Vzz_1e21_V_per_m2": 0.82, "asymmetry": 0.21, "isotope": "91Zr", "quadrupole_coupling_size_MHz": 3.49, "highest_NQR_line_MHz": 1.04}, "Sb1": {"Vzz_1e21_V_per_m2": 0.33, "asymmetry": 0.58, "Vzz_axis": "along c", "isotope": "121Sb", "quadrupole_coupling_size_MHz": 4.31, "highest_NQR_line_MHz": 1.22}, "Sb2": {"Vzz_1e21_V_per_m2": 0.23, "asymmetry": 0.8, "Vzz_axis": "along b (along its bonds to Sc and Zr)", "isotope": "121Sb", "quadrupole_coupling_size_MHz": 3.04, "highest_NQR_line_MHz": 0.832}}}, "structure": {"cell": {"a": 8.275, "b": 11.688, "c": 4.126}, "sites": [["Sc", "2a", 0, 0, 0], ["Sc", "4f", 0.25, 0.25, 0.5], ["Zr", "2b", 0.5, 0, 0], ["Sb", "4h", 0.2491, 0, 0.5], ["Sb", "4i", 0, 0.2495, 0]], "relaxed_in": "r²SCAN+rVV10", "starting_structure": "a calculated one from the Alexandria database"}, "ground_state": {"method": "r²SCAN+rVV10", "program": "dft", "energy_above_hull_meV_per_atom": 18, "magnetic_order": "none"}, "notes_on_the_results": {"notes": ["At Sb1, a coarser mesh of k-points changes the gradient by 12%.", "At Sb2, a coarser mesh of k-points changes the gradient by 6%.", "By Löwdin's projections, Sb1's p orbital along the axis of Vzz holds 1.32 electrons, and the two across it 1.33 each on average; Sb2's p orbital along the axis of Vzz holds 1.34 electrons, and the two across it 1.35 each on average. These counts move charge from anions to cations, so they compare only between sites with like neighbours, and to about 0.03 electron. In our tests an imbalance of under 0.2 electron followed the gradient poorly.", "At Sc1, Sc2 and Zr, a coarser mesh of k-points may change the gradient by up to a quarter, or by 0.04 × 10²¹ V/m² where it is small."]}, "run_times": {"this_property": ["r²SCAN+rVV10 single point with electric field gradients, 2 runs (8 atoms): 12 s (960 k-points) and 21 s (2,000 k-points) on 16 vCPUs (AMD EPYC).", "r²SCAN+rVV10 single point (8 atoms, 432 k-points): 26 s on 4 vCPUs (AMD EPYC).", "Together these used 11 vCPU-minutes."]}}